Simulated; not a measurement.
{"formula": "BaIr2Si2", "space_group": "P2_1/c", "property": "surface energy and work function", "of": {"face": "(0 0 1)", "termination": "half a plane of Ba, with Ir at 0.86 Å, Si at 0.97 Å, Ir at 1.29 Å, Si at 1.42 Å, Si at 2.40 Å, Ir at 2.52 Å, Si at 2.85 Å, Ir at 2.96 Å, 2 Ba at 3.84 Å and Ir at 4.72 Å beneath it as cut"}, "method": {"name": "r²SCAN on a slab", "program": "dft", "known_error": "In our r²SCAN tests, work functions were 0.2 eV too low on average and up to 0.7 (37 faces of 16 crystals), and five elements' mean surface energies within 21% of measurement; compounds' are untested."}, "notes": ["The surface stress is rough: in our test on one face of a metal, it went from 0.8 to 1.9 N/m with the mesh and the thickness.", "The cut leaves half of one plane on each side, and a face that ends in a whole plane can have very different values.", "The cut breaks 15.0 Ba–Si (3.36 to 3.81 Å), 11.3 Ba–Ir (3.41 to 3.68 Å), 7.5 Ir–Si (2.37 to 2.42 Å), 5.6 Ir–Ir (2.93 to 2.99 Å), 1.9 Ba–Ba (4.04 Å) and 1.9 Si–Si (2.57 Å) bonds per nm², for the two new faces together.", "The slab is bare and stoichiometric. A learned potential (PET-OMat) chose its cut and starting positions, from which r²SCAN relaxed it. A reconstruction may have been missed, and no other thickness was tried.", "The values leave out spin–orbit coupling."], "structure": {"cell": {"a": 7.922, "b": 6.726, "c": 7.725, "beta": 91.83}, "sites": [["Ba", "4e", 0.2345, 0.1175, 0.497], ["Ir", "4e", 0.1377, 0.6671, 0.6705], ["Ir", "4e", 0.3788, 0.6046, 0.3858], ["Si", "4e", 0.0736, 0.5801, 0.3718], ["Si", "4e", 0.4366, 0.6489, 0.6864]], "relaxed_in": "r²SCAN", "starting_structure": "a calculated one from the Materials Project", "slab": {"atoms": 40, "thickness_A": 15.4, "surface_cell": {"a": 6.73, "b": 7.92, "gamma": 90.0}}}, "values": {"surface_energy_J_per_m2": 1.29, "work_function_eV": 2.73, "tensile_surface_stress_averaged_over_directions_N_per_m": 0.4, "outer_atoms_move_out_from_slab_middle_A": {"Ba": -0.03}}, "ground_state": {"method": "r²SCAN", "program": "dft", "energy_above_hull_meV_per_atom": 0, "magnetic_order": "none"}, "run_times": {"this_property": ["The learned potential PET-OMat, first guess at the structure, which DFT may not use (20 atoms): 8 s on 4 vCPUs (AMD EPYC).", "The learned potential PET-OMat, screening and relaxations of candidate slabs, 3 runs (at most 112 atoms): from 64 s (1 face) to 7.3 min (15 faces) on 16 vCPUs (AMD EPYC), summing to 11 min.", "r²SCAN relaxation in a fixed cell, 3 runs (40 atoms, cell with vacuum, 6 steps): from 50 s to 73 s (both of those: 30 k-points) on 16 vCPUs (AMD EPYC), summing to 3.0 min.", "r²SCAN single point, 6 runs: from 37 s (20 atoms, 567 k-points) to 80 s (40 atoms, 63 k-points, cell with vacuum) on 16 vCPUs (AMD EPYC), summing to 5.3 min.", "Together these used 5.1 vCPU-hours.", "These runs were for 3 cuts of its faces together."]}}